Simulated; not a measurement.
{"formula": "Sr4Ta2O9", "space_group": "Pbcn", "property": "spin–orbit splittings at the band edges", "method": {"name": "r²SCAN with spin–orbit coupling", "program": "dft", "known_error": "In our tests on 11 semiconductors with no atom heavier than tellurium, r²SCAN's split-off energies were typically 5% under the measured ones (in Carrier and Wei, arXiv:cond-mat/0403409), while its gaps are usually too narrow, and its spin splittings have had only one test against measurement (Sakano et al., arXiv:1205.3005)."}, "notes": ["The bands, and so the gap, were made self-consistent with spin–orbit coupling, with no atom moved.", "The crystal has an inversion, which with time reversal keeps every level twofold, so no band's spins are split.", "The remaining notes are on the crystal's structure and ground state.", "In a wide-gap oxide of Ti, V, Nb, Ta, Mo or W, the gap in r²SCAN is typically 0 to 15% below the measured edge of absorption, by our tests."], "values": {"r²SCAN_gap_without_the_coupling_eV": 4.68, "r²SCAN_gap_with_the_coupling_eV": 4.66, "valence_top_at": "Γ", "conduction_bottom_at": "Γ", "valence_spin_splitting_meV": 0, "valence_spin_splitting_coefficient_α_eV_Å": 0, "conduction_spin_splitting_meV": 0, "conduction_spin_splitting_coefficient_α_eV_Å": 0}, "measured": ["Measured on Sr4Ta2O9 (cubic): band gap 4.81 eV (powder)."], "structure": {"cell": {"a": 10.308, "b": 5.927, "c": 15.045}, "sites": [["Sr", "8d", 0.1641, 0.0103, 0.014], ["Sr", "8d", 0.1654, -0.0001, 0.2869], ["Ta", "8d", -0.0003, 0.5016, 0.6484], ["O", "4c", 0, 0.7429, 0.25], ["O", "8d", 0.0159, 0.202, 0.4034], ["O", "8d", 0.1235, 0.3764, 0.2449], ["O", "8d", 0.1378, 0.3613, 0.5875], ["O", "8d", 0.1532, 0.347, 0.8993]], "relaxed_in": "r²SCAN", "starting_structure": "a calculated one from the Materials Project"}, "ground_state": {"method": "r²SCAN", "program": "dft", "energy_above_hull_meV_per_atom": 83, "magnetic_order": "none"}, "notes_on_the_results": {"notes": ["Without the coupling, neither edge is a threefold level that lies clear of the other bands, so no split-off energy is given.", "The remaining notes are on the crystal's structure and ground state.", "The crystal lies 83 meV per atom above another structure of this formula, one from Alexandria in space group P2_1/c."]}, "run_times": {"this_property": ["r²SCAN+SOC single point with band energies (60 atoms, 12 k-points, with a search for the band edges over many further k-points): 82 s on 16 vCPUs (Intel Xeon)."]}}